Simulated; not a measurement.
{"formula": "TiS", "space_group": "P-6m2", "property": "electron–phonon coupling and superconductivity", "method": {"name": "An attempt at harmonic phonons and their coupling to the electrons by linear response in r²SCAN, without spin–orbit coupling, and then at the isotropic Eliashberg equations, with an assumed μ* of 0.13, the conventional value (arXiv:cond-mat/9604124), which we take at the phonons' root mean square energy", "program": "dft", "known_error": "In our tests on 39 superconductors it gave 0.3 to 5.5 times the measured transition temperature, and typically 1.3 times, on 20 its λ was typically 1.5 times the value inferred from experiment, and a few metals that hardly superconduct, or don't, got transitions of up to 12 K. Those runs had passed the checks that this one failed."}, "notes": ["The DFT code relaxed the crystal again in r²SCAN, where its volume is the same. Linear response gave its harmonic phonons and their coupling to the electrons, on a mesh that stands for a supercell 13 Å wide. The electrons' smearing of 0.4 eV, with which the phonons were calculated, can hide a weak charge-density wave."], "caution": "Some of these results are doubtful; see the notes after them.", "values": {"electron_phonon_coupling_lambda": null, "superconducting_temperature_K": null}, "structure": {"cell": {"a": 3.266, "c": 3.212}, "sites": [["Ti", "1a", 0, 0, 0], ["S", "1d", "1/3", "2/3", 0.5]], "relaxed_in": "r²SCAN", "starting_structure": "a calculated one from the Materials Project"}, "ground_state": {"method": "r²SCAN", "program": "dft", "energy_above_hull_meV_per_atom": 0, "magnetic_order": "none"}, "notes_on_the_results": {"notes": ["No value is given. It is a semimetal or a poor metal, with a plasma energy of 1.3 eV in r²SCAN, whose few carriers depend too much on the functional and the mesh.", "The run's numbers follow all the same. They may be far off.", "Coupling: λ = 0.04, with 0.15 states per eV per atom at r²SCAN's Fermi level. The phonons that couple have a logarithmic mean of 19.3 meV and a root mean square of 29.2 meV, so λ⟨ω²⟩ = 36 meV². That product goes inversely as the mass of the atoms that move, so it compares the strength of scattering only between crystals of like masses. The highest phonon is 49.1 meV.", "Phonons under 27.9 meV give half of λ. By wavevector, the 3% of the zone that couples most strongly gives half. The three lowest of the 6 branches give 73%. By the atoms that move, Ti gives 0.02 and S gives 0.02.", "Transition: the isotropic Eliashberg equations give none down to 0.1 K with an assumed repulsion of μ* = 0.13, or even 0.10.", "The coupling makes the electrons 1 + λ = 1.04 times as heavy, and with that their heat capacity over the temperature is γ = 0.71 mJ/(mol K²) per formula unit. The bands alone give a plasma energy of E = 1.3 eV and a Fermi speed of v = 0.26 × 10⁶ m/s, in the mean over directions. With no isotropic transition, no gap, penetration depth or coherence length is given.", "With an eighth of the points on the mesh for the Fermi surface, λ comes out 3% higher. The full mesh's density of states is within 3% of the converged one. The phonons' own mesh wasn't refined."]}, "run_times": {"this_property": ["r²SCAN single point (2 atoms, 7×7×7 k-mesh): 1 s on 4 vCPUs (Intel Xeon).", "r²SCAN relaxation, 2 runs (2 atoms, 4 steps): 10 s (3,600 k-points) and 20 s (8,400 k-points) on 4 vCPUs (Intel Xeon).", "r²SCAN DFPT electron–phonon coupling with its ground state, Boltzmann resistivity and Eliashberg equations (2 atoms, 12×12×12 k-mesh, 4×4×4 q-mesh, 30×30×30 fine k- and q-mesh): 11 min on 16 vCPUs (Intel Xeon).", "Together these used 2.8 vCPU-hours."]}}